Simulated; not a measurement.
{"formula": "CoTa2O6", "space_group": "P4_2/mnm", "property": "relaxed structure and ground state", "method": {"name": "B3LYP", "program": "dft", "in_general": "The crystal is relaxed with density functional theory in a plane-wave PAW code, using B3LYP, a hybrid functional that was fitted to molecules, with a fifth of exact exchange, with spin. DFT starts from a learned potential's guess (PET-MAD or PET-OMat) where that lies near the starting structure, and from the starting structure too where the guess goes far. A few collinear magnetic orders are tried wherever a moment survives, and the relaxation keeps the starting symmetry unless such an order lowers it. All this is at 0 K, for perfectly ordered crystals, without zero-point energy, spin–orbit coupling, a Hubbard U or long-range dispersion forces. Here r²SCAN relaxes each crystal first and searches its magnetic orders. B3LYP then relaxes it again on a coarser k-mesh, and its energy is corrected to the usual mesh by the change that r²SCAN shows between the two. In HSE06, where we tested it, that leaves an error of about 2 meV per atom in an insulator, and up to 20 in a metal. Where both functionals give a crystal no moments and a gap of over 0.15 eV, and r²SCAN shows that the coarser mesh displaces its structure, that is corrected in the same way.", "caveats": ["The hcp Co that was compared keeps the crystal's symmetry. In our tests in HSE06, a state of its d orbitals with lower symmetry lay up to 0.11 eV per atom below that, though still above fcc Co."]}, "notes": ["The hcp Co that was compared keeps the crystal's symmetry. In our tests in HSE06, a state of its d orbitals with lower symmetry lay up to 0.11 eV per atom below that, though still above fcc Co."], "values": {"volume_Å3_per_atom": 11.74, "density_g_per_cm3": 8.12, "formation_energy_eV_per_atom": -2.814, "band_gap_eV": 4.2, "least_direct_gap_eV": 4.22, "magnetic_order": "antiferromagnetic", "net_spin_moment_μB_per_formula_unit": 0.0, "largest_atomic_spin_moment_μB": 2.62}, "structure": {"cell": {"a": 4.786, "c": 9.223}, "sites": [["Co", "2a", 0, 0, 0], ["Ta", "4e", 0, 0, 0.3307], ["O", "4f", 0.3129, 0.3129, 0], ["O", "8j", 0.2951, 0.2951, 0.322]], "relaxed_in": "B3LYP", "starting_structure": "a measured one from the Crystallography Open Database", "before_relaxation": {"space_group": "P4_2/mnm", "cell": {"a": 4.736, "c": 9.171}, "sites": [["Co", "2a", 0, 0, 0], ["Ta", "4e", 0, 0, 0.3304], ["O", "4f", 0.3109, 0.3109, 0], ["O", "8j", 0.2967, 0.2967, 0.3255]]}}, "measured": ["Measured at an unlisted temperature: a = 4.736 Å and c = 9.171 Å (Reimers et al., Journal of Solid State Chemistry 83, 20, 1989; COD 1530640). The relaxed volume is 2.7% larger. In the measured cell, the relaxed fractional coordinates put every atom within 0.04 Å of its measured place."], "notes_on_the_results": {"notes": ["Relaxed CoTa₂O₆: space group P4_2/mnm, 18 atoms in the primitive cell, 11.74 Å³ per atom, 8.12 g/cm³", "Neighbours: Co has 6 O (2 at 2.12 and 4 at 2.15 Å) [CoO₆ octahedron, angles 80 to 100°]. Ta has 6 O (2 at 1.98, 2 at 2.00 and 2 at 2.01 Å) [TaO₆ octahedron, angles 78 to 96°]. O1 has 2 Ta at 2.01 Å and 1 Co at 2.12 Å. O2 has 2 Ta at 1.98 and 2.00 Å and 1 Co at 2.15 Å. The shortest Co–Ta distance is 3.05 Å and Ta–Ta 3.12 Å.", "Formation energy: −2.814 eV per atom, from ferromagnetic fcc Co (space group Fm-3m; B3LYP puts this form 191 meV per atom lower than hcp Co), bcc Ta (space group Im-3m) and O₂ molecules.", "Magnetism: antiferromagnetic, with no net moment. Spins are opposed in half of the Co–Co pairs at 4.79 Å and in half at 5.72 Å. The spins form (100) layers 2.4 Å apart, two up and two down. The moments within atomic spheres, whose radii are about 0.4 of each atom's shortest bond and so grow with it, are Co ±2.62, O2 ±0.03 μB. r²SCAN searched the magnetic orders from six collinear starts, and its best with opposed spins was then relaxed in B3LYP, as were parallel spins. In B3LYP it lies 2.4 meV per Co below them. In r²SCAN itself, the best order with opposed spins lies 4.2 meV per Co below parallel spins.", "r²SCAN had relaxed the crystal to 11.41 Å³ per atom.", "Band gap (B3LYP): 4.20 eV, indirect. The least direct gap is 4.22 eV. That is in the zone of the magnetic cell, which is twice as large as the crystal's primitive cell and folds its bands. On this structure r²SCAN's gap is 1.78 eV, and direct."]}, "run_times": {"this_calculation": ["r²SCAN single point, 11 runs: from 5 s (18 atoms, 36 k-points, light settings) to 25 s (36 atoms, 16 k-points, spin-polarised) on 4 vCPUs (AMD EPYC), summing to 2.3 min.", "r²SCAN single point, 5 runs (36 atoms, spin-polarised): from 7 s (3×3×3 k-mesh, light settings) to 52 s (96 k-points) on 16 vCPUs (AMD EPYC), summing to 1.9 min.", "r²SCAN relaxation (18 atoms, 75 k-points, spin-polarised, 5 steps): 7 s on 16 vCPUs (AMD EPYC).", "B3LYP single point, 2 runs (spin-polarised): 33 s (18 atoms, 32 k-points) and 99 s (36 atoms, 16 k-points) on 16 vCPUs.", "PBEsol+U single point, 4 runs (spin-polarised): from 5 s (18 atoms, 18 k-points) to 20 s (36 atoms, 12 k-points) on 4 vCPUs (AMD EPYC), summing to 47 s.", "PBEsol+U search for the lowest filling of the orbitals, 2 runs (spin-polarised, light settings): 35 s (18 atoms, 18 k-points) and 2.4 min (36 atoms, 12 k-points) on 4 vCPUs (AMD EPYC).", "B3LYP single point, 2 runs (spin-polarised): 58 s (18 atoms, 32 k-points) and 6.2 min (36 atoms, 16 k-points) on 16 vCPUs (AMD EPYC).", "B3LYP relaxation, 2 runs (spin-polarised, 6 steps): 3.1 min (18 atoms, 32 k-points) and 3.1 min (36 atoms, 16 k-points) on 16 vCPUs.", "r²SCAN single point with band energies, 3 runs (36 atoms, 90 k-points, spin-polarised): from 38 s (bands at 23 k-points) to 51 s (bands at 56 k-points) on 16 vCPUs, summing to 2.3 min.", "B3LYP single point with band energies (36 atoms, 45 k-points, bands at 6 k-points, spin-polarised): 2.2 min on 32 vCPUs (AMD EPYC).", "Together these used 6.9 vCPU-hours."]}}